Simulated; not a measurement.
{"formula": "Bi2ZnO4", "space_group": "C2/m", "property": "effective masses", "method": {"name": "r²SCAN without spin–orbit coupling or phonons, as the bare bands' conductivity masses, averaged over each edge's carriers at 300 K", "program": "The DFT code and BoltzTraP2 26.3.1", "known_error": "In our tests against HSE06 with spin–orbit coupling, r²SCAN's mean masses were 8% off for the electrons of 12 semiconductors and 13% off for the holes of nine, which were mostly too light."}, "notes": ["The layers lie in the ab plane.", "By the lengths of its bonds it only just counts as layered, so the mass within its layers needn't be that of separate sheets.", "A carrier's mass is the harmonic mean over directions.", "The distance to the next band is the least at one k-point, among the states within 0.1 eV of the edge.", "Spin–orbit coupling on its heavy atoms can change the masses markedly.", "Coordinates of k are in the reciprocal axes of the conventional cell.", "The remaining notes are on the crystal's structure and ground state.", "The gap of an oxide of Zn, Cd, In or tetravalent Sn in r²SCAN is often half the real one."], "caution": "The crystal's structure or ground state is in some doubt; see the notes after the results.", "structure": {"cell": {"a": 10.321, "b": 3.416, "c": 6.657, "beta": 116.09}, "sites": [["Bi", "4i", 0.2024, 0, 0.7278], ["Zn", "2a", 0, 0, 0], ["O", "4i", 0.1691, 0, 0.2997], ["O", "4i", 0.376, 0, 0.0575]], "relaxed_in": "r²SCAN", "starting_structure": "a calculated one from the Alexandria database"}, "values": {"electron_mass_mₑ": 0.53, "electron_masses_by_direction_mₑ": {"at 8° from the normal to the bc plane": 0.37, "along b": 0.43, "at 8° from c": 1.6}, "electron_mass_within_layers_mₑ": 0.46, "electron_density_of_states_mass_mₑ": 0.62, "effective_density_of_conduction_states_at_300_K_per_cm3": 1.2e+19, "conduction_bottom_at": "zone-boundary point k = (1, 0, 0)", "distance_to_the_next_conduction_band_eV": 1.4, "hole_mass_mₑ": 1.1, "hole_masses_by_direction_mₑ": {"along b": 0.89, "at 2° from [10−1]": 0.96, "at 25° from [101]": 1.9}, "hole_mass_within_layers_mₑ": 0.97, "hole_density_of_states_mass_mₑ": 1.1, "effective_density_of_valence_states_at_300_K_per_cm3": 2.9e+19, "valence_top_at": "zone-boundary point k = (1, 0, −0.5)", "distance_to_the_next_valence_band_eV": 0.58}, "ground_state": {"method": "r²SCAN", "program": "dft", "energy_above_hull_meV_per_atom": 61, "magnetic_order": "none"}, "notes_on_the_results": {"notes": ["The remaining notes are on the crystal's structure and ground state.", "The crystal's relaxation moved far from the starting structure.", "The crystal's relaxation began in space group C2/c with 14 atoms in the primitive cell, and ended within 0.03 Å of the higher symmetry of space group C2/m.", "Another structure of this formula, one built by analogy with a form of ZnSb₂O₄, in space group P4_2/mbc, lies 12 meV per atom below the crystal."]}, "run_times": {"this_property": ["r²SCAN single point with band energies, 3 runs (7 atoms, 108 k-points): from 12 s (bands at 291 k-points) to 18 s (bands at 254 k-points) on 4 vCPUs (AMD EPYC), summing to 44 s.", "r²SCAN single point with band energies, 2 runs (7 atoms, 108 k-points, bands at 320 k-points): 6 s each on 16 vCPUs (AMD EPYC).", "BoltzTraP2, band interpolation and Boltzmann transport (7 atoms, 2 bands, 649 irreducible k-points): 11 s on 4 vCPUs (Intel Xeon).", "Together these used 6.9 vCPU-minutes."]}}